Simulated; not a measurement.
{"formula": "Mg6Rh5Pt", "space_group": "Immm", "property": "electric field gradients and quadrupole couplings", "method": {"name": "r²SCAN", "program": "dft", "known_error": "In our tests on 74 crystals, 83 quadrupole couplings of various elements lay typically 10% from the measured ones, and within 25% four times in five, though small ones can be far off."}, "notes": ["Spin–orbit coupling is left out, which can move the gradients at and beside Pt. In our tests it moved some heavy elements' by next to nothing, and Bi's in Bi₂Se₃ by over half."], "caution": "Some of these results are doubtful; see the notes after them.", "values": {"sites": null}, "structure": {"cell": {"a": 4.377, "b": 6.191, "c": 13.131}, "sites": [["Mg", "4g", 0, 0.2458, 0], ["Mg", "8l", 0, 0.2521, 0.3323], ["Rh", "2b", 0, 0.5, 0.5], ["Rh", "4i", 0, 0, 0.1676], ["Rh", "4j", 0.5, 0, 0.3347], ["Pt", "2c", 0.5, 0.5, 0]], "relaxed_in": "r²SCAN", "starting_structure": "a calculated one from the Alexandria database"}, "ground_state": {"method": "r²SCAN", "program": "dft", "energy_above_hull_meV_per_atom": 0, "magnetic_order": "none"}, "notes_on_the_results": {"notes": ["The gradients are for atoms at rest. Vzz is the tensor's principal value of largest size, in 10²¹ V/m², and η its asymmetry. A site's number counts its element's sites in the structure's order. None is given as a value, since a gradient at Pt didn't settle.", "The gradient at Pt didn't settle, since its Vzz of about +0.74 changes by 0.53 on a coarser mesh of k-points.", "Vzz at other sites: Mg1 +0.04, Mg2 +0.02, Rh1 +2.00, Rh2 −0.16 (with η = 0.81, so of unsure sign), Rh3 −0.86.", "At another element's site that isn't called unsure, a coarser mesh of k-points may change the gradient by up to a quarter, or by 0.04 × 10²¹ V/m² where it is small."]}, "run_times": {"this_property": ["r²SCAN single point with electric field gradients (12 atoms, 1,125 k-points, 800 eV cutoff): 56 s on 16 vCPUs (Intel Xeon).", "r²SCAN single point with electric field gradients (12 atoms, 480 k-points, 800 eV cutoff): 2.2 min on 4 vCPUs (Intel Xeon).", "Together these used 24 vCPU-minutes."]}}